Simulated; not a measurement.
{"material": "A free film of θ (C2/m) Al2O3 with (010) faces, 10 layers of cations thick, at its crystal's own lattice, with 3 × (H2O taken up) on each face of the cell", "series": ["A free film of θ (C2/m) Al2O3 with (010) faces, 10 layers of cations thick, at its crystal's own lattice, with both faces ended alike. What changes is the ending.", "A free film of θ (C2/m) Al2O3 with (010) faces, 10 layers of cations thick, at its crystal's own lattice, with n × (H2O taken up) on each face of the cell. What changes is the number n."], "method": "Plane-wave PAW DFT in VASP 6.6.1, with static nuclei and a 600 eV cutoff, on a neutral periodic film of Al40O66H12 with 14 Å of vacuum and a dipole correction. It was cut from the crystal's r²SCAN+rVV10 structure (indexed on a cell of 11.771, 2.904 and 5.610 Å at 90.0°, 104.0° and 90.0°), with a face of 5.610 × 11.747 Å at 76.4°. Energies are on a 2×1 k-mesh that is shifted off Γ. Levels are on a 2×2 one with Γ, which can miss a band's edge, and so are HSE06's energies, as differences from r²SCAN+rVV10's. One-shot HSE06 is HSE06's energy and levels on r²SCAN+rVV10's orbitals, without self-consistency. There is no vibrational energy, substrate or electrode. The learned potential PET-MAD, with an electrostatic term of ours, relaxed 2174 arrangements of a face on 4 cuts of the crystal, with the inside held, and then 112 whole films. With its steps, r²SCAN+rVV10 relaxed 10 structures, and this is the lowest that keeps the phase. The others ended +0.04, +0.09, +0.12, +0.12, +0.17, +0.19, +0.25, +0.53 and +0.61 eV from it. No larger cell was searched, and no other phase unless the film fell into it. Every atom was free, with no symmetry. The other functionals' values are single points on that structure and on its crystal's. By our own marks, a film keeps its phase if at most a twentieth of its middle layers' bonds break, as few are new, and as vectors they lie within 0.35 Å of the crystal's on average. A bond that moves by over 1.2 Å counts as broken.", "known_errors": ["r²SCAN+rVV10's adsorption energies of water, with no vibrations, against 10 heats measured on oxides' powders: 39% off on average (our mark is 25%), and 10 are too large in size; the changes between them are 59% off (mark 50%), and 26 of 33 go the right way. This missed our marks.", "r²SCAN+rVV10's adsorption energies of water and ammonia, with no vibrations, against 6 from thermal desorption off single faces of TiO2 and MgO: 24% off on average (our mark is 25%), and 5 are too large in size; the changes between them are 40% off (mark 50%), and 6 of 6 go the right way. This met our marks.", "r²SCAN+rVV10's surface energies with water, against 7 measured on powders: 62% off on average (our mark is 25%), and 0 are too large in size; the changes between them are 92% off (mark 50%), and 13 of 17 go the right way. This missed our marks.", "The crystals' ionisation energies in HSE06, one-shot or self-consistent, against 9 from photoemission on oxides and GaN: 7% off on average (our mark is 10%), and 3 are too large in size; the changes between them are 71% off (mark 50%), and 24 of 27 go the right way. This missed our marks.", "A search with twice the effort, from another seed, found a lower form, by over 0.02 J/m², in 3 of 34 films with an ending or moved ions that keep their phase. The largest gain was 0.09 J/m², or 8% of their mean surface energy.", "The records give the forms so found, but a film with no such start may have missed as much.", "With hydrogen on the faces, the levels depend on which of several nearly tied arrangements is lowest. In 33 of our first 94 watered films with several forms, those within 0.1 eV of each other differed by over 0.5 eV in the vacuum's step, and by up to 1.9 eV, or 30% of an ionisation energy.", "In PBEsol, Quantum ESPRESSO's energies for each area differ from VASP's by 1.1% on average, in 82 of our bare films.", "On average over the 27 of our bare Al2O3 films that had both, one-shot HSE06 differs from self-consistent HSE06 by 0.2% in the energy for each area, +0.06 eV (+0.8%) in the ionisation energy and -0.01 eV (-0.2%) in the gap."], "doubts": ["Some of these results are doubtful; see the notes after them."], "thickness_at_the_crystal's_density_nm": 1.45, "r²SCAN+rVV10_phase": "Of the 120 bonds that its middle has as cut, it has broken 0, and it has made 0 new. As vectors they lie 0.04 Å from the crystal's. The coordination there is 4.9. So it keeps its phase.", "energies": {"about": "The film's energy over that of its crystal and the gases, for the area of its two faces, so it's their mean. The cell takes up 6 H2O, as free molecules at 0 K.", "surface_energy_J_per_m2": {"r²SCAN+rVV10": 0.609, "r²SCAN": 0.481, "PBEsol": 0.393, "LDA": 0.324, "one-shot HSE06": 0.443, "spread_as_percent_of_the_main_value": 47}, "the_compound's_usual_phase": "α (corundum, R-3c)", "the_film's_energy_over_that_phase's_crystal_and_the_gases_meV_per_cation": {"r²SCAN+rVV10": 198.8, "r²SCAN": 150.8, "PBEsol": 173.3, "LDA": 192.7, "one-shot HSE06": 133.7}, "its_own_crystal's_part_of_that_meV_per_cation": {"r²SCAN+rVV10": 76.9, "r²SCAN": 54.6, "PBEsol": 94.7, "LDA": 127.8, "one-shot HSE06": 45.1}, "coverage": "4.68 × (H2O taken up) per nm²", "energy_of_the_change_from_the_bare_film_eV": {"for": "each (H2O taken up)", "r²SCAN+rVV10": -2.045, "r²SCAN": -1.904, "PBEsol": -1.835, "LDA": -2.249, "one-shot HSE06": -1.702, "methods_agree_on_the_sign": "yes"}}, "r²SCAN+rVV10_stress": {"about": "The film's stress beyond its crystal's, as the mean of its two faces. It's positive where a face would shrink, and x is along the cell's first axis.", "surface_stress_N_per_m": {"xx": -0.95, "yy": 0.7, "xy": -0.14}}, "levels_eV": {"the_top's_vacuum_over_the_bottom's": {"r²SCAN+rVV10": 0.0, "r²SCAN": 0.0, "PBEsol": 0.0, "LDA": 0.0}, "about_the_edges": "Against the vacuum beside each face. The film's own edges are its last filled and first empty levels, wherever in the film they lie. The crystal's edges are those of the bulk, placed by the mean potential at the middle layers' cations, so they leave out surface states and confinement.", "the_film's_own_edges": {"r²SCAN+rVV10": {"top": {"ionisation_energy": 6.51, "electron_affinity": 1.87}, "bottom": {"ionisation_energy": 6.51, "electron_affinity": 1.87}, "gap": 4.65}, "one-shot HSE06": {"top": {"ionisation_energy": 7.37, "electron_affinity": 1.69}, "bottom": {"ionisation_energy": 7.37, "electron_affinity": 1.69}, "gap": 5.68}}, "the_crystal's_edges": {"r²SCAN+rVV10": {"top": {"ionisation_energy": 6.83, "electron_affinity": 1.27}, "bottom": {"ionisation_energy": 6.83, "electron_affinity": 1.27}, "gap": 5.56}, "one-shot HSE06": {"top": {"ionisation_energy": 7.67, "electron_affinity": 1.11}, "bottom": {"ionisation_energy": 7.67, "electron_affinity": 1.11}, "gap": 6.57}}, "change_in_the_crystal's_ionisation_energy_from_the_bare_film_as_the_faces'_mean": {"r²SCAN+rVV10": -1.67, "one-shot HSE06": -1.67, "methods_agree_on_the_sign": "yes"}}, "r²SCAN+rVV10_structure": {"about": "Coordinations are Hoppe's effective ones, with their weighted bond lengths. An anion's charge is Bader's, with its hydrogens'. A face's anions are those down to 1.2 Å under its outer layer of cations.", "space_group_within_0.05_A": "P-1", "its_cut_leaves_two_like_faces": true, "the_crystal": {"coordination": 4.9, "bond_A": 1.85, "bader_charge_e": 2.5, "anions": ["4 O on 3 cations at 1.81 Å, -1.66 e", "2 O on 4 cations at 1.93 Å, -1.68 e"]}, "layers_of_cations_from_the_top": {"coordination": [4.6, 4.7, 4.9, 4.9, 4.9, 4.9, 4.9, 4.9, 4.7, 4.6], "bond_A": [1.825, 1.826, 1.853, 1.848, 1.85, 1.85, 1.848, 1.853, 1.825, 1.825], "bader_charge_e": [2.5, 2.5, 2.51, 2.5, 2.5, 2.5, 2.5, 2.51, 2.5, 2.5]}, "each_face's_anions_and_any_foreign_ones_inside": {"top": ["1 O on 2 cations at 1.75 Å, -1.61 e", "5 O on 3 cations at 1.83 Å, -1.66 e", "1 O on 4 cations at 1.91 Å, -1.69 e", "2 OH on 1 cation at 1.77 Å, -0.82 e", "2 OH on 2 cations at 1.89 Å, -0.85 e", "1 OH2 on 1 cation at 1.87 Å, -0.04 e"], "bottom": ["1 O on 2 cations at 1.75 Å, -1.61 e", "5 O on 3 cations at 1.83 Å, -1.66 e", "1 O on 4 cations at 1.91 Å, -1.69 e", "2 OH on 1 cation at 1.77 Å, -0.82 e", "2 OH on 2 cations at 1.89 Å, -0.85 e", "1 OH2 on 1 cation at 1.87 Å, -0.04 e"]}, "cell_A": [[5.61, 0.0, 0.0], [2.755, 11.42, 0.0], [0.0, 0.0, 32.1]], "fractional_positions": {"H": "0.7010 0.4815 0.7814; 0.8805 0.2833 0.7713; 0.8448 0.1453 0.7656; 0.8833 0.6977 0.7428; 0.5920 0.0133 0.7388; 0.9563 0.8819 0.7069; 0.0438 0.1181 0.2932; 0.4082 0.9867 0.2612; 0.1168 0.3023 0.2572; 0.1555 0.8547 0.2345; 0.1197 0.7166 0.2288; 0.2986 0.5183 0.2186", "O": "0.8376 0.4282 0.7688; 0.9583 0.1974 0.7668; 0.7503 0.0309 0.7316; 0.8349 0.6358 0.7281; 0.2889 0.0203 0.7259; 0.1797 0.3251 0.7223; 0.2252 0.4986 0.6845; 0.0662 0.8474 0.6841; 0.7564 0.4949 0.6806; 0.6016 0.8207 0.6791; 0.9439 0.1728 0.6776; 0.4069 0.1784 0.6758; 0.7434 0.0055 0.6373; 0.4532 0.6566 0.6367; 0.2650 0.9972 0.6364; 0.9063 0.6743 0.6364; 0.5506 0.3420 0.6337; 0.1045 0.3277 0.6322; 0.0503 0.8401 0.5922; 0.2389 0.5059 0.5918; 0.6074 0.8257 0.5911; 0.7634 0.4960 0.5900; 0.9478 0.1605 0.5891; 0.3950 0.1734 0.5890; 0.2626 0.9940 0.5458; 0.8926 0.6736 0.5458; 0.4466 0.6617 0.5455; 0.7379 0.0045 0.5454; 0.5536 0.3395 0.5443; 0.1078 0.3270 0.5443; 0.0518 0.8392 0.5009; 0.2376 0.5049 0.5008; 0.6069 0.8269 0.5005; 0.3931 0.1731 0.4996; 0.7623 0.4952 0.4992; 0.9483 0.1608 0.4992; 0.8922 0.6730 0.4558; 0.4464 0.6605 0.4557; 0.2622 0.9955 0.4547; 0.5535 0.3383 0.4545; 0.7375 0.0060 0.4543; 0.1074 0.3265 0.4543; 0.6050 0.8266 0.4111; 0.0523 0.8395 0.4110; 0.2366 0.5040 0.4101; 0.3927 0.1743 0.4090; 0.7612 0.4941 0.4083; 0.9497 0.1599 0.4079; 0.8956 0.6723 0.3679; 0.4494 0.6580 0.3664; 0.7351 0.0028 0.3637; 0.0937 0.3257 0.3637; 0.5467 0.3434 0.3634; 0.2566 0.9945 0.3628; 0.5932 0.8216 0.3243; 0.0562 0.8272 0.3225; 0.3985 0.1792 0.3209; 0.2436 0.5051 0.3194; 0.9340 0.1526 0.3160; 0.7749 0.5014 0.3156; 0.8203 0.6748 0.2778; 0.7113 0.9796 0.2742; 0.1652 0.3641 0.2719; 0.2499 0.9691 0.2685; 0.0420 0.8025 0.2333; 0.1621 0.5716 0.2312", "Al": "0.9741 0.4717 0.7230; 0.1598 0.1719 0.7198; 0.3169 0.9220 0.6853; 0.7133 0.0953 0.6822; 0.6821 0.6594 0.6769; 0.3286 0.3421 0.6741; 0.2131 0.5853 0.6396; 0.8374 0.8437 0.6379; 0.7935 0.4103 0.6357; 0.1632 0.1576 0.6328; 0.2950 0.9093 0.5918; 0.7065 0.0891 0.5910; 0.6588 0.6581 0.5900; 0.3394 0.3433 0.5882; 0.2046 0.5908 0.5464; 0.8415 0.8422 0.5464; 0.7960 0.4101 0.5447; 0.1607 0.1568 0.5441; 0.6589 0.6582 0.5006; 0.2948 0.9096 0.5002; 0.7053 0.0904 0.4999; 0.3411 0.3418 0.4995; 0.8394 0.8432 0.4560; 0.2040 0.5900 0.4554; 0.1586 0.1578 0.4537; 0.7954 0.4093 0.4537; 0.6606 0.6567 0.4119; 0.3412 0.3419 0.4101; 0.2935 0.9108 0.4091; 0.7050 0.0908 0.4083; 0.8369 0.8424 0.3672; 0.2066 0.5897 0.3644; 0.1627 0.1562 0.3622; 0.7869 0.4147 0.3605; 0.6715 0.6579 0.3259; 0.3179 0.3405 0.3232; 0.2868 0.9047 0.3179; 0.6833 0.0780 0.3148; 0.8403 0.8280 0.2803; 0.0258 0.5282 0.2770"}}, "notes_on_the_results": {"doubts": ["It was cut through a plane of cations, which left at least one face grooved or stepped, with its outer plane only partly filled. Its layers here are equal groups of cations in order of their heights as cut, and one may span two planes. Its faces have since rearranged, and a cation has moved by 2.1 Å.", "The bare film that its change counts from lies on another cut of the crystal, so that change includes rearranging the film from one cut to the other."]}, "run_times": ["a crystal's r²SCAN+rVV10 relaxation in VASP, with steps from PET-MAD (10 atoms): 394 s on 16 vCPUs (Intel Xeon).", "a search of the faces with the learned potential PET-MAD, 12 runs (100 to 118 atoms): 148 to 1,288 s each on 16 vCPUs (AMD EPYC, Intel Xeon).", "a film's r²SCAN+rVV10 relaxation in VASP, with steps from PET-MAD, 21 runs (100 to 118 atoms): 616 to 2,123 s each on 32 vCPUs (AMD EPYC, Intel Xeon).", "relaxations with the learned potential PET-MAD, 6 runs (100 to 118 atoms): 39 to 129 s each on 8 vCPUs (AMD EPYC, Intel Xeon).", "a film's single points in VASP, in r²SCAN+rVV10, r²SCAN, PBEsol and the LDA, with Bader's charges by critic2, 2 runs (100 to 118 atoms): 1,652 to 1,699 s each on 32 vCPUs (AMD EPYC, Intel Xeon).", "a film's one-shot HSE06 single point in VASP, after one in r²SCAN+rVV10, 2 runs (100 to 118 atoms): 1,088 to 1,763 s each on 32 vCPUs (Intel Xeon).", "a crystal's single points in VASP, in r²SCAN+rVV10, r²SCAN, PBEsol and the LDA, with Bader's charges by critic2, 2 runs (10 atoms): 185 to 403 s each on 8 vCPUs (AMD EPYC).", "a crystal's one-shot HSE06 single point in VASP, after one in r²SCAN+rVV10, 3 runs (10 atoms): 99 to 435 s each on 8 vCPUs (AMD EPYC).", "a crystal's single points in VASP, in r²SCAN+rVV10, r²SCAN, PBEsol and the LDA, with Bader's charges by critic2 (10 atoms): 132 s on 16 vCPUs (AMD EPYC).", "a crystal's r²SCAN+rVV10 relaxation in VASP, with steps from PET-MAD (10 atoms): 409 s on 8 vCPUs (AMD EPYC).", "a molecule's r²SCAN+rVV10 relaxation in VASP, and its single points in the other functionals (3 atoms): 457 s on 16 vCPUs (AMD EPYC)."]}